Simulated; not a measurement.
{"formula": "Cu2SiS3", "space_group": "Cc", "property": "large polarons", "method": {"name": "r²SCAN, by Fröhlich's model and Feynman's solution of it, from the band masses, the Born charges and the vibrations at Γ", "program": "dft", "known_error": "In our tests on six simple semiconductors and halides, the electrons' coupling lay within 20% of the value that follows from measurements in five (listed by Devreese, arXiv:cond-mat/0004497) and was half of it in CuCl (whose measured phonon we took from memory), and holes, edges of d or f bands and compounds of Pb, Bi or Po weren't tested."}, "notes": ["Masses are in electron masses, at the polar phonons' energy from each band edge, and α is the Fröhlich coupling. The model leaves out short-range forces, which can trap a carrier whatever its α.", "Here k is in the reciprocal vectors of the cell that is given.", "The remaining notes are on the crystal's structure and ground state.", "A crystal with this formula and space group has been made, but this one began from another, predicted structure, and needn't have the same arrangement of atoms.", "r²SCAN puts Cu's and Ag's filled d levels too high, so such a compound's gap is typically 0.6 to 1.1 eV too narrow, and can close."], "caution": "The crystal's structure or ground state is in some doubt; see the notes after the results.", "values": {"electron_frohlich_coupling": 0.216, "electron_polaron_binding_meV": 11, "electron_polaron_mass_m_e": 0.32, "hole_frohlich_coupling": 0.464, "hole_polaron_binding_meV": 23, "hole_polaron_mass_m_e": 1.3, "mean_longitudinal_polar_phonon_meV": 49}, "structure": {"cell": {"a": 6.308, "b": 11.103, "c": 6.289, "beta": 71.7}, "sites": [["Cu", "4a", -0.0003, 0.0874, -0.0027], ["Cu", "4a", 0, 0.2549, 0.5], ["Si", "4a", 0.0215, 0.4152, 0.9771], ["S", "4a", 0.3716, 0.4158, 0.8803], ["S", "4a", 0.3868, 0.0757, 0.8526], ["S", "4a", 0.3821, 0.2387, 0.3797]], "relaxed_in": "r²SCAN", "starting_structure": "a calculated one from the Open Quantum Materials Database"}, "ground_state": {"method": "r²SCAN", "program": "dft", "energy_above_hull_meV_per_atom": 6, "magnetic_order": "none"}, "notes_on_the_results": {"notes": ["ε∞ is 7.89 and ε₀ is 9.72, and 1/ε∞ − 1/ε₀, as a mean over directions, is 0.0237. The longitudinal polar modes that screen most lie between 34 and 71 meV.", "Electrons, at Γ: the conductivity mass is 0.31, and α uses ⟨√m⟩² = 0.29. Summed over the polar modes, α is 0.22, and with a mean phonon of 49 meV the length √(ħ/2mω) is 16.2 Å. The polaron is bound by 10.7 meV, and its mass is 0.32. Another valley at a point near the zone-boundary point k = (0, 1, 0), 0.13 eV further from the gap, is left out.", "Holes, at Γ: the conductivity mass is 1.2, and α uses ⟨√m⟩² = 1.4. Summed over the polar modes, α is 0.46, and with a mean phonon of 49 meV the length √(ħ/2mω) is 7.4 Å. The polaron is bound by 23.0 meV, and its mass is 1.3. With the band's anisotropy, the coupling adds to the polaron's mass, to first order, as α = 0.65 would in a round band. By direction and band, the masses run from about 0.46 to 11 or more, so one mass stands for them only roughly. Another valley at the zone-boundary point k = (0, 1, 0), 0.10 eV further from the gap, is left out.", "Each band within 0.12 eV of an edge is calculated out to 0.4 Å⁻¹ from it, and interpolated smoothly between the calculated directions. The conductivity mass is from the carriers' mean squared speed in those bands, by Boltzmann's weights. Their kT is set to two fifths of the phonons' energy, so that a parabolic band's current would be carried at that energy.", "For the coupling and the range of masses, a band is taken as a parabola in each direction, which understates α and the polaron's mass where it flattens further out. Where it doesn't reach the phonons' energy, the parabola is fitted where it comes nearest to that, and is rough. In the coupling, a split-off band counts by its Boltzmann factor at 300 K, or is left out if it's over 0.04 eV away and flat in some direction. A polaron's mass is the conductivity mass times the factor that Feynman's whole solution gives for the ellipsoid that best fits its band.", "The remaining notes are on the crystal's structure and ground state.", "The crystal's relaxation moved far from the starting structure."]}, "run_times": {"this_property": ["r²SCAN DFPT Γ-point phonons, permittivity and Born charges with their ground state (12 atoms, 80 k-points, further k-points of its own for the field's response): 1.8 min on 16 vCPUs (Intel Xeon).", "r²SCAN single point with band energies (12 atoms, 45 k-points, bands at 105 k-points): 21 s on 16 vCPUs (Intel Xeon).", "r²SCAN single point with band energies, 6 runs (12 atoms, 45 k-points): from 16 s (bands at 1 k-point) to 31 s (bands at 40 k-points) on 4 vCPUs (Intel Xeon), summing to 2.3 min.", "r²SCAN single point with band energies (12 atoms, 45 k-points, bands at 169 k-points): 1.9 min on 4 vCPUs (Intel Xeon).", "Together these used 52 vCPU-minutes."]}}